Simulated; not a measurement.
{"formula": "C12H17ClN3O6", "space_group": "Fdd2", "property": "magnetic ground state among collinear orders", "method": {"name": "r²SCAN+rVV10", "program": "dft", "known_error": "On insulators without a U in our tests, it told rightly whether a magnet has a net moment or is an antiferromagnet in 124 of 135, missed measured ordered moments by 0.4 μB on average, and gave an order to 9 of 22 that really have none. Its competing phases and elements may have used any of our builds. Put on one zero, their energies agreed within 0.13 meV per atom in nine of ten, but about one magnetic run in fifty ended in another state."}, "notes": ["The moments are spins alone, and a site's is that within a sphere whose radius is about 0.4 of its atom's shortest bond.", "A label such as C1 counts that element's sites, in the structure's order."], "caution": "Some of these results are doubtful; see the notes after them.", "values": {"magnetic_order": "antiferromagnetic", "kind_of_order_is_decided_in_this_method": false, "net_moment_μB_per_formula_unit": 0.0, "site_moments_μB": {"C1": [0.06, -0.06], "O2": [0.18, -0.18], "N2": [0.14, -0.14]}, "list_of_orders": [{"order": "the ground state's order (spins opposed in none of the O2–O2 pairs at 4.62 Å, all at 4.64 Å, all at 5.69 Å and none at 5.73 Å)", "energy_meV_per_magnetic_atom": -0.1}, {"order": "spins opposed in none of the O2–O2 pairs at 4.62 Å, half at 4.64 Å, half at 5.69 Å and all at 5.73 Å", "energy_meV_per_magnetic_atom": -0.1}, {"order": "spins opposed in none of the O2–O2 pairs at 4.62 Å, half at 4.64 Å, half at 5.69 Å and none at 5.73 Å", "energy_meV_per_magnetic_atom": 0.0}, {"order": "parallel spins", "energy_meV_per_magnetic_atom": 0}]}, "structure": {"cell": {"a": 11.37, "b": 17.118, "c": 14.679}, "sites": [["C", "8a", 0, 0, 0], ["C", "8a", 0, 0, 0.0984], ["C", "16b", 0.0311, 0.4006, 0.2855], ["C", "16b", 0.0503, 0.4696, 0.348], ["C", "16b", 0.0709, 0.45, 0.7406], ["C", "16b", 0.0746, 0.4497, 0.6471], ["C", "16b", 0.0786, 0.2557, 0.0825], ["H", "8a", 0, 0, 0.3538], ["H", "16b", 0.0186, 0.4223, 0.2163], ["H", "16b", 0.0116, 0.2117, 0.0968], ["H", "16b", 0.0446, 0.1345, 0.8047], ["H", "16b", 0.0637, 0.3066, 0.1257], ["H", "16b", 0.0707, 0.2732, 0.0113], ["H", "16b", 0.109, 0.3638, 0.2868], ["H", "16b", 0.1226, 0.4109, 0.7824], ["H", "16b", 0.1335, 0.4102, 0.6126], ["O", "16b", 0.0264, 0.4334, 0.9653], ["O", "16b", 0.0901, 0.3792, 0.4714], ["O", "16b", 0.1006, 0.0181, 0.5803], ["N", "8a", 0, 0, 0.2842], ["N", "16b", 0.0475, 0.4438, 0.4461], ["Cl", "8a", 0, 0, 0.5241]], "relaxed_in": "r²SCAN+rVV10", "starting_structure": "a measured one from the Crystallography Open Database"}, "ground_state": {"method": "r²SCAN+rVV10", "program": "dft", "energy_above_hull_meV_per_atom": 508}, "notes_on_the_results": {"notes": ["By their coarse meshes of k-points, the list's energies can be several meV off.", "Its volume ends 8% smaller than in the measured structure from which it began. The calculation leaves out thermal and zero-point expansion.", "The magnetic order is undecided, since the lowest states are too close to rank with confidence. One of them has a net moment of 1.0 μB per formula unit, and the values are for another. Spins are parallel out to 4.62 Å, and opposed in all of the O2–O2 pairs at 4.64 Å and in all of the N2–O2 pairs at 4.85 Å. The spins form alternating (001) layers, 3.7 Å apart.", "This is the lowest state found from ten collinear starts. The list's distances and energies, per magnetic atom, are from rougher runs with fewer k-points, on the structure relaxed from parallel spins. With the full k-points, and relaxed only where that promised a gain, this state lies 0.1 meV per magnetic atom below parallel spins. Relaxing this order promised next to no gain, so its structure is the one to which the parallel start relaxed. In the rougher runs, an opposed order at −0.1 meV per magnetic atom has a gap in r²SCAN+rVV10 that is 0.06 eV wider than parallel spins'. The list leaves out the state without moments, which lies at +88. The atoms that count as magnetic here are 1/3 of the O and 2/3 of the N.", "Where a spin is spread over several atoms, as here, the gap in r²SCAN+rVV10 was typically about half of HSE06's in our tests."]}}